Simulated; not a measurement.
{"formula": "PtRuO4", "space_group": "Cmmm", "property": "Mössbauer parameters", "of": {"nucleus": "99Ru"}, "method": {"name": "r²SCAN", "program": "dft", "known_error": "In our tests its isomer shifts missed 11 measured ones by 0.06 mm/s on average, of a range of 1.9."}, "notes": ["The parameters are for atoms at rest. Velocities are for the γ ray of 89.4 keV. The coupling is eQVzz, for the excited level's tabulated quadrupole moment Q of +231 mb (Stone, IAEA, INDC(NDS)-0833, 2021).", "The hyperfine field rests on the calculated magnetic order, leaves out its orbital and dipolar parts, which can be as large, and isn't given as a value. In our tests on two oxides, with parallel spins, it was 0.9 and 2.9 times the measured one.", "The isomer shift is against Ru metal, from the density at the nucleus by a straight line that is fitted to the measured shifts of 11 sites. Four of those are complex ions, which we calculated in salts of our own choice. We haven't compared this nucleus's calculated couplings with measured ones.", "Spin–orbit coupling is left out, which can move the gradients at and beside Pt. In our tests it moved some heavy elements' by next to nothing, and Bi's in Bi₂Se₃ by over half.", "The gradients are those of the magnetic state, whose order, uneven filling of the orbitals or slight distortion can give a site a gradient or an asymmetry that the structure's symmetry forbids.", "The gradient at Ru depends on how its open d shell is filled, which spin–orbit coupling, left out here, can change. In our tests on four salts of Fe with nearly degenerate d orbitals, the splittings were mostly 1.6 to 3 times too large.", "The remaining notes are on the crystal's structure and ground state.", "The ground state's two gaps alone don't show whether spin–orbit coupling has inverted the bands.", "Without a U, r²SCAN can turn an insulating oxide or halide with moments into a metal.", "The magnetic orders were compared without spin–orbit coupling, which is strong on Ru, and can change which is lowest.", "r²SCAN can give a metal moments that are too large, or that the real one lacks, and can choose the wrong order."], "structure": {"cell": {"a": 6.388, "b": 6.422, "c": 3.136}, "sites": [["Pt", "2a", 0, 0, 0], ["Ru", "2c", 0.5, 0, 0.5], ["O", "4g", 0.3114, 0, 0], ["O", "4j", 0, 0.1944, 0.5]], "relaxed_in": "r²SCAN", "starting_structure": "a calculated one from the Open Quantum Materials Database"}, "values": {"sites": {"Ru": {"isomer_shift_mm_per_s": -0.25, "quadrupole_coupling_mm_per_s": 1.12, "Vzz_1e21_V_per_m2": 14.5, "asymmetry": 0.15, "Vzz_axis": "along b (towards a neighbouring O)", "contact_hyperfine_field_T": null}}}, "ground_state": {"method": "r²SCAN", "program": "dft", "energy_above_hull_meV_per_atom": 7, "magnetic_order": "antiferromagnetic"}, "notes_on_the_results": {"notes": ["At Ru the calculation gives a contact hyperfine field of size 30.3 T.", "By Löwdin's projections, Ru's d orbitals hold 6.22 electrons, and dxy + dx²−y² − (dxz + dyz)/2 − dz² is +0.46, with z along the axis of Vzz. These counts move charge from anions to cations, so they compare only between sites with like neighbours, and to about 0.03 electron. A positive imbalance makes Vzz more positive, but uneven p orbitals, which aren't counted, often outweigh it.", "The remaining notes are on the crystal's structure and ground state.", "The crystal's relaxation began in space group P2/m with 6 atoms in the primitive cell, and ended within 0.03 Å of the higher symmetry of space group Cmmm.", "The crystal lies 7 meV per atom above another structure of this formula, one from Alexandria in space group I4_1md."]}, "run_times": {"this_property": ["r²SCAN single point with electric field gradients, 2 runs (12 atoms, spin-polarised): 33 s (9×9×9 k-mesh) and 44 s (1,372 k-points) on 16 vCPUs (AMD EPYC).", "r²SCAN single point (12 atoms, 9×9×9 k-mesh, spin-polarised): 38 s on 16 vCPUs (Intel Xeon).", "Together these used 31 vCPU-minutes."]}}